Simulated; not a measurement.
{"formula": "MgGe2Se3", "space_group": "Immm", "property": "electronic permittivity and Born charges", "method": {"name": "HSE06 perturbation theory, with the ions held, on the structure from r²SCAN", "program": "dft", "known_error": "In our tests of HSE06 on 19 crystals without moments, the electronic permittivity was typically 2% from the measured one, and at worst 35% too low."}, "notes": ["The indices and the reflectance, at normal incidence, hold well below the gap and above the vibrations, and the polarisability is by Clausius and Mossotti's relation. A single permittivity is a mean over directions, and the single index and the reflectance follow from the mean electronic permittivity. The principal indices are listed lowest first, and the birefringence is their spread.", "Tensors have x along a and y in the plane of a and b, and a Born tensor is that of the atom at its site's listed position, with a row for each direction of the field. An element's sites are numbered in the structure's order."], "caution": "Some of these results are doubtful; see the notes after them.", "values": {"electronic_permittivity": 19.4, "refractive_index": 4.41, "principal_refractive_indices": [3.943, 4.163, 5.038], "birefringence": 1.095, "reflectance_below_the_gap": 0.397, "electronic_polarisability_Å3_per_formula_unit": 26.9, "electronic_permittivity_tensor": [[17.3, 0, 0], [0, 25.4, 0], [0, 0, 15.5]], "born_charges_e": [{"site": "Mg", "mean": 3.1, "tensor": [[3.12, 0, 0], [0, 2.37, 0], [0, 0, 3.81]]}, {"site": "Ge", "mean": 5.77, "tensor": [[5.64, 0, 0], [0, 7.14, 0], [0, 0, 4.55]]}, {"site": "Se1", "mean": -4.32, "tensor": [[-5.94, 0, 0], [0, -2.14, 0], [0, 0, -4.88]]}, {"site": "Se2", "mean": -5.17, "tensor": [[-4.23, 0, 0], [0, -7.26, 0], [0, 0, -4.01]]}]}, "structure": {"cell": {"a": 3.962, "b": 5.588, "c": 11.849}, "sites": [["Mg", "2a", 0, 0, 0], ["Ge", "4i", 0, 0, 0.335], ["Se", "2d", 0.5, 0, 0.5], ["Se", "4j", 0.5, 0, 0.1613]], "relaxed_in": "r²SCAN", "starting_structure": "a calculated one from the Alexandria database"}, "ground_state": {"method": "r²SCAN", "program": "dft", "energy_above_hull_meV_per_atom": 106, "magnetic_order": "none"}, "notes_on_the_results": {"notes": ["Those differ slightly, which adds to the error of any difference between the runs, and can by itself fail a check.", "The field's first k-mesh was too coarse, so HSE06's response is from a finer one.", "Where the gap without exact exchange is narrow or closed, as it is here, HSE06's electronic permittivity can be far off.", "The structure's stability wasn't tested in HSE06. In r²SCAN a vibration at Γ is imaginary, at 101i cm⁻¹.", "The remaining notes are on the crystal's structure and ground state.", "At its size, the gap in r²SCAN is typically 20 to 40% too narrow, by our tests, and can be under half the real one."]}, "run_times": {"this_property": ["HSE06 single point (6 atoms, 64 k-points): 11 s on 16 vCPUs (Intel Xeon).", "HSE06 DFPT permittivity and Born charges with their ground state (6 atoms, 64 k-points): 11 min on 16 vCPUs (Intel Xeon).", "r²SCAN DFPT permittivity and Born charges with their ground state (6 atoms, 64 k-points): 2.8 min on 4 vCPUs (Intel Xeon).", "r²SCAN DFPT permittivity and Born charges with their ground state (6 atoms, 200 k-points, 1,350-point k-mesh for the density and further k-points of its own for the field's response): 52 s on 16 vCPUs (Intel Xeon).", "HSE06 DFPT permittivity and Born charges with their ground state (6 atoms, 243 k-points, further k-points of its own for the field's response): 5.7 min on 32 vCPUs (Intel Xeon).", "Together these used 6.5 vCPU-hours."]}}